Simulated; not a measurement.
{"formula": "Ca2Ru2Ge2C", "space_group": "C2/m", "property": "band gap", "method": {"name": "HSE06, without phonons or spin–orbit coupling", "program": "dft", "known_error": "In our tests HSE06 closed several narrow gaps, of up to 0.3 eV, and an optical one of 0.75 eV. A zero can also be false where the real crystal has a lower symmetry."}, "values": {"band_gap_eV": 0.0}, "structure": {"cell": {"a": 11.036, "b": 4.144, "c": 7.148, "beta": 129.12}, "sites": [["Ca", "4i", 0.4353, 0, 0.7048], ["Ru", "4i", 0.1977, 0, 0.0893], ["Ge", "4i", 0.1582, 0, 0.7087], ["C", "2a", 0, 0, 0]], "relaxed_in": "r²SCAN", "starting_structure": "a calculated one from the Alexandria database"}, "ground_state": {"method": "r²SCAN", "program": "dft", "energy_above_hull_meV_per_atom": 0, "band_gap_eV": 0.0, "magnetic_order": "none"}, "run_times": {"this_property": ["HSE06 single point with band energies (7 atoms, 144 k-points, bands at 9 k-points): 2.5 min on 16 vCPUs (AMD EPYC)."]}}